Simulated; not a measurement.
{"material": "amorphous Hf₈₉Al₁₁ oxynitride with 5% N", "family": "amorphous high-κ oxides", "design": {"base": "Hf", "second": "Al", "second_percent": 11, "third": null, "third_percent": 0, "fourth": null, "fourth_percent": 0, "nitrogen": 5}, "nominal_atomic_percent": {"Al": 3.8, "Hf": 30.72, "N": 3.27, "O": 62.21}, "method": "One cell of this glass, which learned potentials quenched from the melt and DFT then relaxed. One cell's values scatter about the glass's. Springs kept the hot anions from pairing. So fast a quench leaves more disorder than a real glass has, and the composition may really crystallise or unmix. VASP then calculated the cells in r²SCAN+rVV10 at one k-point, without spin. A learned potential proposes how the ions follow a strain or a field, and directions in which it slides are pinned. That can leave one cell's modulus a fifth too high. The moduli are Voigt's averages, an upper bound. Neighbours are counted within 1.32 times the cation's usual distance to its three nearest anions, and their means are over the cations. The mean bond length averages each kind of bond's median. The formation energy is from the elements' crystals and molecules, with no correction. The electrons' responses are plain r²SCAN's. The spectrum is of independent electrons on a finer mesh, with the empty bands raised by HSE06's shift. Tauc's line is fitted where α is 30,000 to 200,000 per cm, and no gap is given where it ends well below the cells' lowest transitions. The index is at 633 nm, from ε∞ in a finite field, with that spectrum's dispersion.", "check_against_measurements": {"summary": "Against measurements on dense films and bulk glasses of oxides and oxynitrides, this method's mean error, and its root-mean-square error in a change, were: density 1% low and 5% (45 cases); Young's modulus 18% low and 21% (29 cases); index 1% high and 3% (34 cases); dielectric constant κ 3% low and 37% (76 cases); Tauc gap 13% low and 23% (31 cases, and 1 with no value). Over amorphous materials of all sorts, they were 1% high and 2% for 50 bond lengths, and 1% high and 13% for 53 coordination numbers. No formation energy or thermal conductivity was compared.", "properties": {"density": {"bar": "met", "least_change_taken_as_resolved": "12%"}, "Young's modulus": {"bar": "missed, with an error in a change of 21% (23% among films), against a bar of 11% and 64% for predicting no change", "least_change_taken_as_resolved": "26%"}, "refractive index": {"bar": "missed, with an error in a change of 4.1% among films, against a bar of 3.5% and 19% for predicting no change", "least_change_taken_as_resolved": "7%"}, "dielectric constant κ": {"bar": "missed, with an error in a change of 37% (45% among films), against a bar of 15% and 90% for predicting no change", "least_change_taken_as_resolved": "57%"}, "Tauc gap": {"bar": "missed, with an error in a change of 23%, against a bar of 9% and 39% for predicting no change", "least_change_taken_as_resolved": "26%"}, "mean bond length": {"bar": "missed, with an error in a change of 2.7% among films, against a bar of 2% and 22% for predicting no change", "least_change_taken_as_resolved": "4%"}, "mean coordination number": {"bar": "missed, with an error in a change of 13% (15% among films), against a bar of 10% and 69% for predicting no change", "least_change_taken_as_resolved": "17%"}}}, "atoms_in_the_cell": {"Al": 3, "Hf": 31, "N": 3, "O": 62}, "density_g_per_cm3": 9.122, "youngs_modulus_gpa": 172.861, "mean_coordination": 6.235, "mean_bond_length_angstrom": 2.099, "formation_energy_ev_per_atom": -3.606, "static_dielectric_constant": 18.428, "refractive_index": 2.096, "tauc_gap_ev": 4.915, "bulk_modulus_gpa": 138.47, "shear_modulus_gpa": 66.9, "electronic_dielectric_constant": 4.255, "hse06_gap_between_levels_at_gamma_ev": 4.528, "failures": [], "structure_from_the_learned_potential": {"cubic_cell_side_angstrom": 10.68, "positions_angstrom": {"Al": [[3.536, 1.315, 6.54], [6.903, 4.188, 3.521], [10.352, 8.918, 7.588]], "Hf": [[10.274, 9.72, 10.61], [4.773, 8.239, 0.42], [1.689, 6.425, 9.938], [10.069, 5.997, 3.193], [1.569, 7.327, 5.388], [6.823, 4.204, 8.09], [0.492, 1.822, 8.637], [7.826, 7.481, 1.443], [8.478, 2.136, 10.22], [7.398, 0.201, 1.74], [1.918, 8.966, 2.8], [7.381, 7.949, 8.52], [3.821, 1.361, 3.516], [2.305, 4.124, 2.399], [4.066, 6.565, 7.633], [2.452, 9.395, 8.815], [4.691, 7.054, 3.547], [9.223, 5.033, 10.278], [2.547, 1.369, 0.529], [4.745, 9.303, 6.085], [9.509, 3.208, 5.586], [3.315, 3.395, 8.63], [4.432, 4.34, 5.146], [0.544, 0.31, 5.561], [5.6, 3.329, 0.483], [5.517, 0.358, 9.646], [6.745, 1.01, 4.499], [7.924, 8.573, 5.023], [9.75, 5.856, 7.154], [9.936, 2.46, 2.471], [8.163, 0.569, 7.362]], "N": [[9.387, 6.279, 1.169], [6.634, 1.566, 0.297], [1.072, 8.388, 9.843]], "O": [[0.123, 4.242, 6.602], [5.811, 2.968, 4.336], [5.59, 0.669, 2.802], [5.557, 8.018, 7.538], [2.655, 5.312, 8.473], [8.295, 7.442, 6.69], [0.914, 9.206, 4.676], [7.95, 1.87, 2.97], [8.091, 5.885, 8.676], [4.296, 2.94, 6.799], [3.061, 3.112, 4.194], [3.04, 8.326, 7.029], [7.403, 3.984, 10.076], [10.371, 6.352, 5.175], [2.823, 0.143, 2.287], [8.212, 4.419, 6.624], [6.85, 10.177, 6.085], [3.435, 7.953, 1.871], [5.941, 8.169, 4.836], [9.802, 3.241, 9.102], [3.734, 10.033, 10.293], [4.158, 1.918, 9.884], [1.244, 2.262, 1.785], [0.422, 4.246, 3.11], [10.439, 1.724, 4.338], [7.91, 1.896, 5.84], [0.45, 9.458, 1.684], [5.924, 5.512, 4.311], [10.675, 5.759, 9.088], [3.431, 8.45, 4.489], [4.182, 0.005, 7.675], [9.427, 9.786, 6.272], [6.407, 4.388, 1.869], [5.955, 9.826, 0.582], [3.833, 2.735, 1.663], [8.703, 4.232, 3.833], [2.178, 1.969, 7.551], [6.981, 10.035, 8.663], [8.488, 9.234, 0.919], [1.185, 7.047, 3.304], [6.584, 7.397, 10.301], [1.22, 0.375, 10.001], [8.422, 7.369, 3.446], [5.421, 5.227, 7.002], [3.618, 7.465, 9.53], [5.025, 4.281, 9.421], [9.428, 0.598, 9.136], [3.172, 6.004, 5.837], [0.969, 10.188, 7.534], [9.329, 3.492, 0.908], [9.264, 8.66, 8.946], [7.803, 10.075, 3.628], [7.126, 2.089, 8.351], [4.784, 0.617, 5.239], [3.586, 5.389, 3.34], [1.805, 2.899, 9.896], [9.358, 0.926, 1.033], [10.12, 1.59, 6.866], [5.877, 7.436, 2.032], [2.044, 5.362, 0.85], [2.439, 0.744, 5.191], [0.507, 7.464, 7.135]]}}, "structure_relaxed_by_dft": {"cubic_cell_side_angstrom": 10.657, "positions_angstrom": {"Al": [[3.533, 1.322, 6.521], [6.888, 4.198, 3.517], [10.33, 8.897, 7.573]], "Hf": [[10.242, 9.688, 10.595], [4.764, 8.231, 0.419], [1.687, 6.405, 9.919], [10.052, 5.981, 3.19], [1.562, 7.32, 5.374], [6.795, 4.179, 8.064], [0.492, 1.803, 8.622], [7.798, 7.441, 1.439], [8.45, 2.12, 10.206], [7.379, 0.179, 1.744], [1.911, 8.951, 2.796], [7.365, 7.926, 8.498], [3.817, 1.353, 3.512], [2.296, 4.097, 2.408], [4.06, 6.559, 7.61], [2.452, 9.384, 8.802], [4.658, 7.05, 3.536], [9.197, 5.01, 10.243], [2.565, 1.352, 0.521], [4.727, 9.294, 6.065], [9.498, 3.202, 5.563], [3.3, 3.397, 8.605], [4.42, 4.344, 5.13], [0.538, 0.307, 5.554], [5.589, 3.347, 0.481], [5.522, 0.381, 9.608], [6.741, 1.011, 4.496], [7.901, 8.537, 5.002], [9.735, 5.839, 7.139], [9.921, 2.432, 2.452], [8.149, 0.561, 7.344]], "N": [[9.387, 6.264, 1.155], [6.609, 1.575, 0.322], [1.078, 8.372, 9.834]], "O": [[0.148, 4.248, 6.563], [5.8, 2.965, 4.309], [5.58, 0.627, 2.809], [5.546, 8.012, 7.52], [2.644, 5.309, 8.438], [8.272, 7.431, 6.681], [0.902, 9.186, 4.666], [7.939, 1.859, 2.967], [8.06, 5.866, 8.654], [4.297, 2.942, 6.79], [3.044, 3.091, 4.207], [3.028, 8.317, 7.007], [7.375, 3.963, 10.043], [10.328, 6.362, 5.167], [2.819, 0.135, 2.276], [8.208, 4.394, 6.623], [6.835, 10.152, 6.067], [3.417, 7.931, 1.868], [5.916, 8.162, 4.816], [9.77, 3.229, 9.072], [3.734, 10.032, 10.279], [4.163, 1.941, 9.857], [1.248, 2.246, 1.773], [0.411, 4.22, 3.111], [10.42, 1.702, 4.321], [7.897, 1.9, 5.837], [0.424, 9.441, 1.704], [5.912, 5.516, 4.304], [10.653, 5.746, 9.064], [3.408, 8.455, 4.475], [4.171, 0.019, 7.668], [9.404, 9.762, 6.257], [6.412, 4.411, 1.86], [5.956, 9.811, 0.561], [3.833, 2.723, 1.668], [8.68, 4.234, 3.834], [2.171, 1.963, 7.521], [6.974, 10.006, 8.645], [8.463, 9.195, 0.92], [1.194, 7.018, 3.299], [6.553, 7.368, 10.278], [1.223, 0.361, 9.991], [8.397, 7.33, 3.431], [5.416, 5.22, 6.975], [3.603, 7.461, 9.503], [5.004, 4.31, 9.399], [9.405, 0.589, 9.114], [3.191, 6.012, 5.8], [0.954, 10.181, 7.532], [9.29, 3.479, 0.91], [9.244, 8.636, 8.93], [7.809, 10.048, 3.629], [7.069, 2.053, 8.342], [4.785, 0.642, 5.245], [3.591, 5.357, 3.321], [1.798, 2.887, 9.869], [9.336, 0.909, 1.025], [10.098, 1.597, 6.85], [5.854, 7.447, 2.035], [2.042, 5.333, 0.854], [2.445, 0.713, 5.182], [0.516, 7.45, 7.126]]}}, "run_times": ["melt and quench on the learned potential PET-MAD-S 1.6 (with VASP's single points, to correct its pressure), 6 runs (99 to 101 atoms): 5,565 to 7,073 s each on 4 vCPUs (AMD EPYC).", "r²SCAN+rVV10 relaxation in VASP, 6 runs (99 to 101 atoms): 239 to 657 s each on 16 vCPUs (AMD EPYC, Intel Xeon).", "r²SCAN response to a field in VASP, 4 runs (99 to 101 atoms): 808 to 1,620 s each on 16 vCPUs (AMD EPYC, Intel Xeon).", "r²SCAN+rVV10 force constants in VASP, 4 runs (99 to 101 atoms): 675 to 919 s each on 16 vCPUs (AMD EPYC).", "r²SCAN+rVV10 elastic constants in VASP, 6 runs (99 to 101 atoms): 768 to 1,362 s each on 16 vCPUs (AMD EPYC).", "HSE06 levels in VASP, 4 runs (99 to 101 atoms): 168 to 350 s each on 16 vCPUs (AMD EPYC, Intel Xeon).", "r²SCAN optical spectrum in VASP, 4 runs (99 to 101 atoms): 469 to 794 s each on 16 vCPUs (AMD EPYC)."]}